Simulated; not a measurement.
{"material": "amorphous SiO₂/largely crystalline HfO₂ with an oxide layer of 75% Dy and 25% Ge", "family": "dipole layers between amorphous silica and largely crystalline hafnia", "design": {"dopant": "Ge", "codopant": "Dy", "share": 75}, "added_cations_1e14_per_cm2": {"Dy": 5.44, "Ge": 1.81}, "method": "Learned potentials made this structure. NEP89 quenched the two films, and PET-MAD relaxed them, and then, with every mass set to 25 u, melted the middle of the stack at 5000 K, held it at 3200 K for 4.5 ps, cooled it to 1400 K in 9 ps and then to 100 K, and relaxed it. r²SCAN in our DFT code at 500 eV (PAW, Γ point, dipole correction) then relaxed it for up to 12 steps, towards 0.12 eV/Å. Atoms tagged 0 stayed where the potentials put them, and those tagged 2 moved as one body. The undoped stacks' and crystalline oxides' values were calculated beforehand in our DFT code, with the same PAW files. A threshold shift is the vacuum step of a blank, which is the same stack with a layer of HfO₂, less this stack's. The learned potential is poor for open 4f shells, so it melted Y in place of Dy, and only the DFT relaxation tells the two apart. There Dy is trivalent, with its 4f electrons held in the core, so their levels are left out of the gap.", "check_against_measurements": "This method missed its check: for six elements, differences between mean shifts were 0.32 V off, where 0.25 was allowed and predicting no change gives 0.44. That supports a large change's direction, and not its size. The other quantities are unchecked. Measured with Dy alone, in other stacks: about −0.25 V from a 1 nm cap, of which an unknown share reached the interface (Van Elshocht et al., Journal of Vacuum Science and Technology B 27, 209, 2009). No measured shift was compared for Ge.", "limits": "There is no silicon channel, gate metal or fixed charge, and the layer was put at the interface by hand. The potentials have no explicit long-range electrostatics. PET-MAD's energies favour large dipoles more than r²SCAN's do, so it probably exaggerates differences between layers. The slab's free faces can set its gap. The melt's height is fixed by an assumed volume for each oxide, which the added thickness mostly repeats.", "note": "This is one small glass. Its step scatters from glass to glass by 0.6 to 1.2 V, depending on the layer, so only the mean of many is a prediction. A state's shares are as our DFT code divides it among the atoms, and another division would give other shares.", "caution": "Some of these results are doubtful; see the notes after them.", "zero_of_the_shifts": "The blank only adds HfO₂ to HfO₂, which should shift nothing, yet its vacuum step lies 0.26 ± 0.05 V from that of the stack with no layer, for an unknown cause. So the zero of these shifts is unsure by about that much, and those from the blank were mostly more negative than the measured ones.", "threshold_shift_of_all_cells_V": {"mean": -0.312, "standard_error": 0.073, "cells": 125, "mean_from_the_stack_with_no_layer": -0.043}, "r2SCAN": {"vacuum_step_hafnia_less_silica_eV": 0.56, "slab_gap_eV": 2.786, "highest_filled_state_shares": {"O": 0.96, "Si": 0.0, "Hf": 0.04, "Dy": 0.0, "Ge": 0.0}, "lowest_empty_state_shares": {"O": 0.54, "Si": 0.42, "Hf": 0.0, "Dy": 0.03, "Ge": 0.0}, "threshold_shift_V": -2.054, "largest_force_left_eV_per_angstrom": 0.113, "dopants": {"Dy": {"effective_coordination_number": 5.32, "oxygen_bond_angstrom": 2.274, "share_of_its_oxygens_on_Si": 0.54, "share_of_its_oxygens_on_Hf": 0.46}, "Ge": {"effective_coordination_number": 3.93, "oxygen_bond_angstrom": 1.756, "share_of_its_oxygens_on_Si": 0.38, "share_of_its_oxygens_on_Hf": 0.5}}, "Si_O_Si_bridges": 39, "oxygens_on_one_Si": 17, "O_O_bonds": 0}, "HSE06_on_that_structure": {"vacuum_step_hafnia_less_silica_eV": 0.514, "slab_gap_eV": 3.803}, "structure_from_the_learned_potentials": {"cell_angstrom": [10.5, 10.5, 29.0], "elements": "O Si Si O O Si Si O O Si O O Si O O O O O Si O O O O O O O O O Si O O Si O O O Si Si O O O Si O O O Si O O Si O O Si Si Si O Si O O O O Si O O Si Si Si O Si Si O O O O Hf Hf O Hf Hf O O O Hf Hf O O O O O O O O O O Hf O O O Hf Hf Hf O O O O O O Hf O Hf O O O O O O O O O Hf Hf Hf O O O Hf O O O Hf O O Hf Hf Hf O O Hf O O Hf O O Hf O Hf O O O O Dy O Dy Dy O Dy O O Ge O Ge O O Dy O Dy O", "tags": "100010111110100100110000101010101110111100001000010111000110101000100110121112112212122212122221121221112221121211222221211111121211212222111122111111111111111111111", "positions_angstrom": [[10.181, 0.067, 9.871], [2.773, 7.508, 5.971], [5.548, 6.995, 6.775], [3.584, 1.217, 7.716], [2.765, 1.26, 10.333], [3.217, 6.475, 8.481], [10.496, 4.956, 10.461], [5.615, 2.855, 15.111], [5.526, 0.719, 13.846], [4.994, 10.001, 12.908], [8.194, 2.344, 9.389], [2.497, 7.604, 7.57], [6.853, 9.3, 16.82], [8.548, 8.969, 5.813], [0.393, 4.509, 6.549], [5.003, 6.629, 11.52], [6.854, 7.806, 7.287], [10.115, 5.268, 8.912], [3.827, 1.503, 9.254], [3.161, 5.217, 12.524], [9.142, 8.653, 8.383], [6.147, 5.694, 6.013], [2.276, 0.732, 5.583], [8.913, 0.657, 7.35], [0.393, 0.975, 12.358], [10.33, 0.14, 5.206], [10.337, 8.98, 12.067], [8.212, 4.478, 7.257], [9.963, 10.484, 11.497], [4.796, 1.503, 5.433], [9.266, 4.114, 11.102], [2.027, 4.667, 6.503], [2.937, 6.584, 10.063], [8.342, 0.084, 11.779], [5.212, 2.156, 9.653], [0.05, 9.358, 8.803], [5.505, 3.774, 9.456], [7.416, 8.141, 15.809], [1.374, 0.764, 18.708], [1.296, 4.072, 10.698], [6.69, 4.342, 6.714], [7.545, 0.778, 5.089], [4.416, 7.71, 5.818], [2.776, 3.269, 6.093], [7.137, 9.968, 10.864], [5.593, 3.934, 7.856], [2.401, 5.958, 5.535], [9.656, 5.201, 7.365], [9.346, 6.672, 6.754], [5.64, 10.315, 11.425], [8.824, 0.057, 5.818], [4.47, 1.816, 14.609], [0.765, 7.803, 11.321], [0.926, 8.374, 9.782], [1.202, 10.078, 5.911], [2.55, 5.073, 7.991], [4.798, 6.534, 8.135], [0.014, 6.389, 11.228], [4.21, 4.376, 10.183], [6.364, 1.635, 5.846], [6.807, 4.33, 10.182], [6.475, 1.238, 7.429], [7.952, 3.288, 10.745], [3.366, 1.736, 6.2], [7.773, 1.135, 8.412], [0.888, 9.844, 7.501], [3.749, 5.622, 11.115], [8.456, 7.984, 7.079], [6.737, 3.186, 5.601], [1.912, 7.775, 12.454], [7.253, 10.43, 9.354], [1.851, 8.677, 5.317], [4.657, 9.118, 19.512], [4.554, 2.141, 23.485], [9.17, 6.352, 15.498], [8.308, 0.296, 19.349], [0.864, 5.518, 19.165], [2.803, 0.993, 23.909], [3.242, 5.712, 17.698], [7.786, 4.283, 14.994], [2.801, 10.058, 22.381], [6.306, 10.057, 22.38], [4.45, 0.666, 18.59], [4.554, 3.394, 21.903], [3.983, 1.22, 16.038], [6.306, 8.684, 23.85], [9.804, 8.683, 23.861], [8.065, 8.646, 21.898], [3.445, 9.764, 13.16], [2.802, 6.245, 23.91], [4.828, 7.178, 19.101], [4.554, 0.669, 22.094], [9.801, 4.803, 22.386], [8.053, 5.922, 22.09], [6.305, 0.992, 23.908], [0.808, 3.622, 18.24], [8.014, 3.626, 19.747], [4.553, 7.392, 23.482], [4.611, 1.987, 20.136], [1.046, 8.646, 21.898], [8.056, 3.396, 21.901], [0.34, 8.876, 17.749], [4.64, 3.351, 18.647], [6.335, 9.994, 20.204], [1.053, 0.673, 22.092], [2.8, 4.805, 22.388], [4.552, 5.919, 22.095], [1.116, 9.131, 19.578], [2.766, 2.062, 20.428], [6.305, 3.434, 23.856], [5.152, 6.532, 15.388], [8.056, 0.672, 22.09], [2.99, 8.959, 17.952], [9.813, 4.717, 20.233], [1.052, 3.394, 21.906], [2.799, 8.685, 23.85], [6.304, 6.244, 23.908], [8.056, 2.139, 23.483], [6.304, 4.806, 22.385], [2.726, 0.321, 17.357], [4.555, 8.644, 21.898], [6.304, 4.695, 20.243], [2.663, 4.842, 20.263], [7.231, 6.191, 14.932], [10.088, 6.162, 17.775], [9.825, 9.874, 20.26], [6.855, 1.91, 19.432], [8.055, 7.392, 23.481], [9.403, 2.015, 19.993], [9.799, 3.431, 23.859], [9.424, 7.936, 16.827], [3.921, 7.367, 16.89], [1.05, 7.392, 23.482], [2.932, 9.763, 20.347], [9.8, 6.24, 23.91], [9.804, 10.054, 22.383], [9.803, 0.988, 23.911], [1.051, 5.92, 22.094], [4.358, 5.246, 19.365], [7.394, 6.343, 12.981], [9.842, 9.478, 15.322], [0.886, 2.405, 19.807], [2.803, 3.434, 23.861], [1.053, 2.139, 23.488], [8.001, 9.048, 18.013], [7.282, 8.332, 10.842], [3.329, 2.258, 13.599], [1.335, 0.509, 15.831], [3.708, 7.101, 13.632], [9.298, 0.838, 17.678], [5.955, 2.189, 17.266], [7.537, 2.275, 14.14], [5.384, 8.872, 17.326], [1.385, 9.436, 14.056], [2.685, 7.961, 15.331], [5.676, 8.508, 13.243], [6.472, 7.41, 12.042], [6.877, 0.363, 16.41], [10.044, 0.584, 16.132], [9.471, 2.039, 15.276], [1.499, 7.256, 19.655], [1.965, 2.521, 11.982], [7.416, 2.586, 12.054], [9.49, 4.278, 16.491], [7.857, 3.797, 17.763]]}, "structure_after_r2SCAN": {"cell_angstrom": [10.5, 10.5, 29.0], "elements": "O Si Si O O Si Si O O Si O O Si O O O O O Si O O O O O O O O O Si O O Si O O O Si Si O O O Si O O O Si O O Si O O Si Si Si O Si O O O O Si O O Si Si Si O Si Si O O O O Hf Hf O Hf Hf O O O Hf Hf O O O O O O O O O O Hf O O O Hf Hf Hf O O O O O O Hf O Hf O O O O O O O O O Hf Hf Hf O O O Hf O O O Hf O O Hf Hf Hf O O Hf O O Hf O O Hf O Hf O O O O Dy O Dy Dy O Dy O O Ge O Ge O O Dy O Dy O", "tags": "100010111110100100110000101010101110111100001000010111000110101000100110121112112212122212122221121221112221121211222221211111121211212222111122111111111111111111111", "positions_angstrom": [[10.158, 0.043, 9.876], [2.773, 7.508, 5.971], [5.548, 6.995, 6.775], [3.584, 1.217, 7.716], [2.753, 1.212, 10.322], [3.217, 6.475, 8.481], [10.513, 4.902, 10.445], [5.61, 2.866, 14.998], [5.473, 0.74, 13.723], [4.926, 10.004, 12.828], [8.214, 2.354, 9.348], [2.497, 7.604, 7.57], [6.819, 9.249, 16.62], [8.548, 8.969, 5.813], [0.393, 4.509, 6.549], [4.979, 6.608, 11.449], [6.854, 7.806, 7.287], [10.115, 5.268, 8.912], [3.825, 1.482, 9.262], [3.13, 5.21, 12.494], [9.142, 8.653, 8.383], [6.147, 5.694, 6.013], [2.276, 0.732, 5.583], [8.913, 0.657, 7.35], [0.346, 0.856, 12.367], [10.33, 0.14, 5.206], [10.258, 8.875, 12.007], [8.212, 4.478, 7.257], [9.903, 10.393, 11.499], [4.796, 1.503, 5.433], [9.281, 4.066, 11.09], [2.027, 4.667, 6.503], [2.909, 6.571, 10.048], [8.287, 0.01, 11.772], [5.204, 2.15, 9.646], [0.05, 9.358, 8.803], [5.505, 3.766, 9.457], [7.381, 8.063, 15.638], [1.333, 0.692, 18.54], [1.303, 4.0, 10.654], [6.69, 4.342, 6.714], [7.545, 0.778, 5.089], [4.416, 7.71, 5.818], [2.776, 3.269, 6.093], [7.082, 9.94, 10.829], [5.593, 3.934, 7.856], [2.401, 5.958, 5.535], [9.656, 5.201, 7.365], [9.346, 6.672, 6.754], [5.57, 10.292, 11.333], [8.824, 0.057, 5.818], [4.448, 1.852, 14.504], [0.757, 7.756, 11.28], [0.921, 8.345, 9.745], [1.202, 10.078, 5.911], [2.55, 5.073, 7.991], [4.798, 6.534, 8.135], [0.042, 6.325, 11.214], [4.201, 4.376, 10.139], [6.364, 1.635, 5.846], [6.817, 4.311, 10.169], [6.475, 1.238, 7.429], [7.955, 3.261, 10.728], [3.366, 1.736, 6.2], [7.773, 1.135, 8.412], [0.888, 9.844, 7.501], [3.723, 5.598, 11.09], [8.456, 7.984, 7.079], [6.737, 3.186, 5.601], [1.916, 7.769, 12.381], [7.253, 10.428, 9.332], [1.851, 8.677, 5.317], [4.647, 9.048, 19.339], [4.532, 2.031, 23.299], [9.142, 6.276, 15.35], [8.281, 0.206, 19.217], [0.84, 5.445, 18.995], [2.781, 0.883, 23.723], [3.21, 5.614, 17.534], [7.805, 4.188, 14.83], [2.779, 9.948, 22.195], [6.284, 9.947, 22.194], [4.461, 0.589, 18.429], [4.532, 3.284, 21.717], [3.957, 1.25, 15.92], [6.284, 8.574, 23.664], [9.782, 8.573, 23.675], [8.043, 8.536, 21.712], [3.384, 9.789, 13.098], [2.78, 6.135, 23.724], [4.795, 7.103, 18.876], [4.532, 0.559, 21.908], [9.779, 4.693, 22.2], [8.031, 5.812, 21.904], [6.283, 0.882, 23.722], [0.783, 3.55, 18.055], [7.996, 3.529, 19.578], [4.531, 7.282, 23.296], [4.584, 1.92, 19.985], [1.024, 8.536, 21.712], [8.034, 3.286, 21.715], [0.291, 8.788, 17.586], [4.602, 3.275, 18.485], [6.327, 9.899, 20.027], [1.031, 0.563, 21.906], [2.778, 4.695, 22.202], [4.53, 5.809, 21.909], [1.104, 9.044, 19.403], [2.74, 1.958, 20.244], [6.283, 3.324, 23.67], [5.123, 6.477, 15.274], [8.034, 0.562, 21.904], [2.951, 8.915, 17.776], [9.794, 4.61, 20.048], [1.03, 3.284, 21.72], [2.777, 8.575, 23.664], [6.282, 6.134, 23.722], [8.034, 2.029, 23.297], [6.282, 4.696, 22.199], [2.732, 0.292, 17.238], [4.533, 8.534, 21.712], [6.28, 4.598, 20.055], [2.637, 4.737, 20.079], [7.212, 6.085, 14.826], [10.036, 6.089, 17.633], [9.801, 9.765, 20.078], [6.832, 1.829, 19.259], [8.033, 7.282, 23.295], [9.384, 1.919, 19.835], [9.777, 3.322, 23.673], [9.372, 7.862, 16.692], [3.884, 7.298, 16.789], [1.028, 7.283, 23.296], [2.917, 9.68, 20.16], [9.778, 6.13, 23.724], [9.782, 9.944, 22.197], [9.781, 0.878, 23.725], [1.029, 5.81, 21.908], [4.331, 5.163, 19.202], [7.36, 6.307, 12.882], [9.804, 9.418, 15.182], [0.856, 2.342, 19.644], [2.781, 3.324, 23.675], [1.031, 2.029, 23.302], [7.947, 9.002, 17.832], [7.215, 8.31, 10.769], [3.314, 2.315, 13.498], [1.32, 0.431, 15.713], [3.704, 7.069, 13.576], [9.243, 0.77, 17.534], [5.936, 2.116, 17.136], [7.531, 2.166, 14.091], [5.351, 8.832, 17.14], [1.338, 9.352, 14.012], [2.612, 7.884, 15.221], [5.618, 8.513, 13.158], [6.428, 7.397, 11.99], [6.858, 0.299, 16.152], [10.028, 0.514, 16.018], [9.497, 1.979, 15.153], [1.535, 7.174, 19.43], [1.873, 2.405, 11.969], [7.405, 2.501, 11.986], [9.491, 4.196, 16.349], [7.822, 3.712, 17.587]]}, "notes_on_the_results": {"known_limit": "Where our DFT code holds a lanthanide's 4f shell in the core, it uses pslibrary's PAW files with an added f projector. That projector was set by agreement with VASP, so a repeat in VASP isn't wholly independent. "}, "run_times": ["melt and quench of 2 cells with the learned potential PET-MAD, 64 runs (165 atoms): 2,456 to 5,057 s each on 4 vCPUs (AMD EPYC, Intel Xeon).", "r²SCAN relaxation in our DFT code, 128 runs (165 atoms): 150 to 1,393 s each on 16 vCPUs (AMD EPYC, Intel Xeon).", "HSE06 single point in our DFT code, 3 runs (165 atoms): 461 to 1,679 s each on 16 vCPUs (AMD EPYC, Intel Xeon)."]}